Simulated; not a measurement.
{"formula": "BaTiTeO6", "space_group": "P312", "property": "band gap", "method": {"name": "HSE06, without phonons or spin–orbit coupling, but for the values that name the coupling", "program": "dft"}, "notes": ["The change that spin–orbit coupling makes to the gap is from HSE06 made self-consistent with it."], "structure": {"cell": {"a": 5.233, "c": 5.748}, "sites": [["Ba", "1a", 0, 0, 0], ["Ti", "1d", "1/3", "2/3", 0.5], ["Te", "1f", "2/3", "1/3", 0.5], ["O", "6l", 0.3937, 0.0057, 0.6904]], "relaxed_in": "r²SCAN", "starting_structure": "a calculated one, made by putting other elements into a structure from the Materials Project or the Crystallography Open Database and relaxing it with the learned potential PET-OMat"}, "values": {"band_gap_eV": 4.16, "gap_type": "direct", "valence_top_at": "Γ", "conduction_bottom_at": "Γ", "least_direct_gap_eV": 4.16, "band_gap_with_spin_orbit_eV": 4.15, "least_direct_gap_with_spin_orbit_eV": 4.15}, "ground_state": {"method": "r²SCAN", "program": "dft", "energy_above_hull_meV_per_atom": 0, "band_gap_eV": 2.96, "band_gap_with_spin_orbit_eV": 2.96, "magnetic_order": "none"}, "notes_on_the_results": {"on_the_method": {"known_error": "In our tests on 35 oxides of early transition metals to which it gave over 4 eV, HSE06's gap was always wider than the measured one, mostly an edge of absorption, by 1.0 eV on average."}}, "run_times": {"this_property": ["HSE06 single point with band energies (9 atoms, 81 k-points, bands at 4 k-points): 15 s on 16 vCPUs (AMD EPYC).", "HSE06 single point (9 atoms, 48 k-points): 7 s on 16 vCPUs (AMD EPYC).", "HSE06+SOC single point (9 atoms, 48 k-points): 27 s on 16 vCPUs (AMD EPYC).", "Together these used 13 vCPU-minutes."]}}